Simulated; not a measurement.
{"material": "amorphous SiO₂/largely crystalline HfO₂ with an oxide layer of 75% Li and 25% Dy", "family": "dipole layers between amorphous silica and largely crystalline hafnia", "design": {"dopant": "Li", "codopant": "Dy", "share": 25}, "added_cations_1e14_per_cm2": {"Dy": 1.81, "Li": 5.44}, "method": "Learned potentials made this structure. NEP89 quenched the two films, and PET-MAD relaxed them, and then, with every mass set to 25 u, melted the middle of the stack at 5000 K, held it at 3200 K for 4.5 ps, cooled it to 1400 K in 9 ps and then to 100 K, and relaxed it. r²SCAN in our DFT code at 500 eV (PAW, Γ point, dipole correction) then relaxed it for up to 12 steps, towards 0.12 eV/Å. Atoms tagged 0 stayed where the potentials put them, and those tagged 2 moved as one body. The undoped stacks' and crystalline oxides' values were calculated beforehand in our DFT code, with the same PAW files. A threshold shift is the vacuum step of a blank, which is the same stack with a layer of HfO₂, less this stack's. The learned potential is poor for open 4f shells, so it melted Y in place of Dy, and only the DFT relaxation tells the two apart. There Dy is trivalent, with its 4f electrons held in the core, so their levels are left out of the gap.", "check_against_measurements": "This method missed its check: for six elements, differences between mean shifts were 0.32 V off, where 0.25 was allowed and predicting no change gives 0.44. That supports a large change's direction, and not its size. The other quantities are unchecked. Measured with Dy alone, in other stacks: about −0.25 V from a 1 nm cap, of which an unknown share reached the interface (Van Elshocht et al., Journal of Vacuum Science and Technology B 27, 209, 2009). No measured shift was compared for Li.", "limits": "There is no silicon channel, gate metal or fixed charge, and the layer was put at the interface by hand. The potentials have no explicit long-range electrostatics. PET-MAD's energies favour large dipoles more than r²SCAN's do, so it probably exaggerates differences between layers. The slab's free faces can set its gap. The melt's height is fixed by an assumed volume for each oxide, which the added thickness mostly repeats.", "note": "This is one small glass. Its step scatters from glass to glass by 0.6 to 1.2 V, depending on the layer, so only the mean of many is a prediction. A state's shares are as our DFT code divides it among the atoms, and another division would give other shares.", "caution": "Some of these results are doubtful; see the notes after them.", "zero_of_the_shifts": "The blank only adds HfO₂ to HfO₂, which should shift nothing, yet its vacuum step lies 0.26 ± 0.05 V from that of the stack with no layer, for an unknown cause. So the zero of these shifts is unsure by about that much, and those from the blank were mostly more negative than the measured ones.", "threshold_shift_of_all_cells_V": {"mean": -0.707, "standard_error": 0.075, "cells": 128, "mean_from_the_stack_with_no_layer": -0.443}, "r2SCAN": {"vacuum_step_hafnia_less_silica_eV": -0.776, "slab_gap_eV": 4.579, "highest_filled_state_shares": {"O": 0.95, "Si": 0.0, "Hf": 0.04, "Li": 0.0, "Dy": 0.0}, "lowest_empty_state_shares": {"O": 0.4, "Si": 0.0, "Hf": 0.6, "Li": 0.0, "Dy": 0.0}, "threshold_shift_V": -0.884, "largest_force_left_eV_per_angstrom": 0.116, "dopants": {"Dy": {"effective_coordination_number": 4.77, "oxygen_bond_angstrom": 2.2, "share_of_its_oxygens_on_Si": 0.11, "share_of_its_oxygens_on_Hf": 0.89}, "Li": {"effective_coordination_number": 3.44, "oxygen_bond_angstrom": 1.977, "share_of_its_oxygens_on_Si": 0.48, "share_of_its_oxygens_on_Hf": 0.71}}, "Si_O_Si_bridges": 44, "oxygens_on_one_Si": 9, "O_O_bonds": 0}, "structure_from_the_learned_potentials": {"cell_angstrom": [10.5, 10.5, 28.0], "elements": "O O O O O O Si O O O O Si O Si O O O O O O Si Si O O O Si O O Si Si O O Si O O O Si Si O O O Si O Si O Si O O O O O Si Si Si O O Si Si O Si O Si O Si O O O Si O O O Si O Hf Hf O O Hf O Hf Hf O O Hf O O Hf O O O O O Hf Hf Hf O O O O O O Hf O Hf O O O Hf O Hf O Hf Hf Hf O O Hf O O O O O O Hf O O O O O O O O Hf O O O Hf Hf O O Hf Hf O O Li O O Li O Li Li Dy Dy O Li O Li O", "tags": "01110010100100101010101110010100001011001011010001100111001001001101110112221122112222222111111122212222122211122111112121111222112112212122211111111111111111", "positions_angstrom": [[5.513, 0.102, 5.639], [9.554, 0.996, 10.054], [0.618, 6.286, 13.086], [6.393, 7.186, 10.406], [1.048, 9.253, 6.402], [4.401, 6.578, 8.527], [4.338, 3.394, 9.736], [0.268, 1.223, 5.598], [6.565, 2.575, 11.616], [9.171, 1.807, 7.584], [7.974, 6.078, 5.47], [5.982, 4.039, 12.049], [6.774, 4.021, 6.448], [9.333, 6.546, 8.211], [8.233, 0.446, 12.533], [2.059, 8.61, 8.716], [8.915, 9.194, 10.68], [5.366, 3.629, 8.53], [9.303, 6.606, 9.794], [2.837, 3.448, 9.089], [5.158, 7.665, 9.467], [8.251, 4.642, 6.248], [4.389, 6.402, 14.557], [8.658, 7.198, 12.134], [4.292, 8.912, 13.986], [6.03, 10.327, 8.653], [4.247, 4.987, 6.485], [6.386, 0.267, 10.157], [10.263, 1.562, 8.736], [2.295, 8.309, 10.467], [8.074, 7.434, 7.657], [4.642, 2.486, 6.231], [9.298, 1.867, 5.964], [9.106, 3.44, 5.526], [0.196, 0.153, 12.256], [2.879, 0.58, 6.138], [5.671, 1.272, 11.237], [1.831, 5.665, 12.232], [4.71, 0.629, 8.112], [7.489, 8.835, 5.543], [2.37, 9.931, 11.017], [4.408, 0.924, 6.522], [2.657, 6.944, 11.557], [1.741, 0.581, 12.016], [7.22, 0.104, 7.599], [5.317, 7.68, 14.315], [5.75, 8.758, 8.416], [9.016, 5.047, 7.637], [2.831, 7.26, 6.582], [1.785, 1.962, 11.091], [0.665, 8.054, 10.822], [1.318, 0.357, 6.518], [1.547, 7.996, 7.309], [1.554, 3.304, 10.165], [4.733, 4.342, 11.004], [1.381, 4.647, 11.022], [7.268, 7.373, 6.223], [4.265, 6.544, 6.905], [5.066, 0.47, 12.454], [5.257, 3.793, 6.917], [1.049, 0.831, 8.055], [7.098, 6.782, 11.825], [5.643, 7.14, 6.263], [7.098, 10.354, 5.987], [4.42, 1.877, 10.347], [4.057, 8.438, 10.353], [0.276, 7.023, 7.591], [9.314, 0.098, 11.385], [6.201, 7.531, 12.942], [0.302, 3.029, 9.206], [8.124, 0.929, 5.326], [9.609, 7.752, 10.896], [8.8, 2.009, 18.113], [0.379, 1.926, 22.244], [0.38, 7.181, 22.242], [5.632, 3.079, 22.665], [8.632, 2.141, 15.221], [3.972, 4.407, 14.73], [9.133, 8.33, 22.666], [9.13, 9.766, 21.138], [0.412, 1.279, 18.485], [9.144, 10.197, 19.095], [2.124, 8.328, 22.668], [7.379, 7.182, 22.247], [7.379, 0.676, 20.657], [3.879, 0.676, 20.655], [2.13, 4.515, 21.145], [5.63, 8.33, 22.674], [9.13, 5.888, 22.615], [5.546, 4.686, 19.056], [5.6, 1.873, 18.197], [2.074, 5.165, 18.832], [5.502, 8.743, 17.296], [2.083, 8.995, 17.037], [7.273, 0.818, 18.593], [10.166, 5.374, 16.404], [7.383, 3.403, 20.85], [3.88, 5.928, 20.66], [0.383, 5.919, 20.662], [5.52, 9.909, 19.04], [0.381, 3.393, 20.853], [3.879, 7.178, 22.246], [5.627, 0.638, 22.612], [2.128, 9.763, 21.137], [4.163, 2.407, 15.104], [0.38, 8.643, 20.844], [2.132, 5.886, 22.616], [5.631, 4.519, 21.141], [3.623, 7.698, 17.511], [3.87, 0.834, 18.567], [1.594, 8.198, 15.267], [5.629, 9.767, 21.143], [9.133, 4.517, 21.144], [7.37, 5.658, 18.508], [5.901, 7.063, 18.272], [8.776, 7.04, 18.184], [4.287, 0.533, 14.431], [3.929, 10.235, 16.656], [2.128, 3.075, 22.673], [5.618, 3.995, 13.615], [3.88, 3.401, 20.856], [3.9, 4.674, 16.797], [2.349, 2.038, 18.658], [3.983, 5.899, 18.409], [9.111, 9.07, 15.093], [9.128, 0.636, 22.61], [3.88, 8.65, 20.857], [0.379, 0.669, 20.659], [7.262, 9.95, 17.14], [0.467, 2.932, 17.306], [7.378, 5.929, 20.662], [2.528, 0.686, 13.394], [8.193, 0.298, 14.528], [9.13, 3.078, 22.67], [5.628, 5.888, 22.615], [0.545, 10.438, 17.043], [7.38, 1.932, 22.24], [0.148, 5.916, 18.347], [7.379, 8.65, 20.856], [2.128, 0.634, 22.609], [3.879, 1.928, 22.241], [9.146, 3.438, 16.689], [2.324, 9.919, 18.97], [0.712, 7.74, 17.794], [4.698, 9.13, 12.08], [9.163, 4.624, 19.004], [6.299, 0.628, 14.772], [6.449, 2.591, 14.82], [6.226, 8.033, 15.575], [5.569, 3.577, 17.51], [2.801, 7.695, 13.977], [10.34, 7.12, 14.823], [9.276, 8.976, 17.368], [7.1, 5.174, 11.873], [2.209, 3.588, 17.622], [7.335, 4.373, 16.953], [3.051, 0.553, 9.486], [2.664, 4.745, 13.304]]}, "structure_after_r2SCAN": {"cell_angstrom": [10.5, 10.5, 28.0], "elements": "O O O O O O Si O O O O Si O Si O O O O O O Si Si O O O Si O O Si Si O O Si O O O Si Si O O O Si O Si O Si O O O O O Si Si Si O O Si Si O Si O Si O Si O O O Si O O O Si O Hf Hf O O Hf O Hf Hf O O Hf O O Hf O O O O O Hf Hf Hf O O O O O O Hf O Hf O O O Hf O Hf O Hf Hf Hf O O Hf O O O O O O Hf O O O O O O O O Hf O O O Hf Hf O O Hf Hf O O Li O O Li O Li Li Dy Dy O Li O Li O", "tags": "01110010100100101010101110010100001011001011010001100111001001001101110112221122112222222111111122212222122211122111112121111222112112212122211111111111111111", "positions_angstrom": [[5.513, 0.102, 5.639], [9.493, 1.009, 10.009], [0.434, 6.272, 12.86], [6.4, 7.16, 10.337], [1.048, 9.253, 6.402], [4.401, 6.578, 8.527], [4.33, 3.422, 9.726], [0.268, 1.223, 5.598], [6.537, 2.605, 11.593], [9.171, 1.807, 7.584], [7.974, 6.078, 5.47], [5.965, 4.075, 12.01], [6.774, 4.021, 6.448], [9.333, 6.546, 8.211], [8.072, 0.456, 12.38], [2.059, 8.61, 8.716], [8.835, 9.178, 10.573], [5.366, 3.629, 8.53], [9.297, 6.584, 9.798], [2.837, 3.448, 9.089], [5.139, 7.676, 9.461], [8.251, 4.642, 6.248], [4.204, 6.426, 14.3], [8.606, 7.27, 12.123], [4.171, 8.946, 13.873], [6.03, 10.327, 8.653], [4.247, 4.987, 6.485], [6.365, 0.28, 10.152], [10.263, 1.562, 8.736], [2.256, 8.335, 10.44], [8.074, 7.434, 7.657], [4.642, 2.486, 6.231], [9.298, 1.867, 5.964], [9.106, 3.44, 5.526], [0.076, 0.132, 12.171], [2.879, 0.58, 6.138], [5.642, 1.3, 11.213], [1.694, 5.675, 12.087], [4.71, 0.629, 8.112], [7.489, 8.835, 5.543], [2.335, 9.948, 11.006], [4.408, 0.924, 6.522], [2.566, 6.956, 11.481], [1.614, 0.59, 11.949], [7.22, 0.104, 7.599], [5.17, 7.688, 14.161], [5.75, 8.758, 8.416], [9.016, 5.047, 7.637], [2.831, 7.26, 6.582], [1.703, 1.96, 11.015], [0.611, 8.14, 10.776], [1.318, 0.357, 6.518], [1.547, 7.996, 7.309], [1.521, 3.311, 10.093], [4.724, 4.4, 10.966], [1.295, 4.694, 10.847], [7.268, 7.373, 6.223], [4.265, 6.544, 6.905], [4.922, 0.513, 12.369], [5.257, 3.793, 6.917], [1.049, 0.831, 8.055], [7.06, 6.807, 11.777], [5.643, 7.14, 6.263], [7.098, 10.354, 5.987], [4.405, 1.913, 10.321], [4.037, 8.442, 10.348], [0.276, 7.023, 7.591], [9.201, 0.083, 11.296], [6.116, 7.571, 12.833], [0.28, 3.043, 9.131], [8.124, 0.929, 5.326], [9.577, 7.768, 10.862], [8.488, 2.139, 17.829], [0.043, 2.059, 21.906], [0.043, 7.314, 21.904], [5.296, 3.212, 22.328], [8.364, 2.246, 14.991], [3.799, 4.447, 14.535], [8.797, 8.464, 22.329], [8.794, 9.899, 20.8], [0.087, 1.376, 18.149], [8.837, 10.329, 18.764], [1.788, 8.462, 22.33], [7.043, 7.316, 21.909], [7.043, 0.81, 20.32], [3.542, 0.81, 20.318], [1.793, 4.648, 20.808], [5.294, 8.463, 22.337], [8.794, 6.022, 22.278], [5.218, 4.8, 18.726], [5.282, 1.977, 17.878], [1.742, 5.272, 18.529], [5.193, 8.829, 17.038], [1.757, 9.101, 16.694], [6.964, 0.936, 18.263], [9.851, 5.496, 16.106], [7.047, 3.536, 20.513], [3.543, 6.061, 20.322], [0.046, 6.053, 20.325], [5.206, 10.029, 18.717], [0.045, 3.527, 20.515], [3.543, 7.312, 21.909], [5.29, 0.772, 22.274], [1.792, 9.897, 20.799], [4.05, 2.475, 14.993], [0.043, 8.777, 20.506], [1.796, 6.02, 22.279], [5.295, 4.652, 20.803], [3.314, 7.805, 17.173], [3.545, 0.967, 18.245], [1.325, 8.289, 14.926], [5.293, 9.9, 20.805], [8.797, 4.65, 20.807], [7.03, 5.776, 18.18], [5.553, 7.201, 18.081], [8.47, 7.146, 17.95], [4.098, 0.604, 14.328], [3.632, 10.33, 16.364], [1.791, 3.209, 22.336], [5.527, 4.051, 13.547], [3.544, 3.535, 20.518], [3.568, 4.78, 16.539], [2.027, 2.155, 18.324], [3.651, 6.026, 18.118], [8.862, 9.118, 14.843], [8.792, 0.769, 22.273], [3.544, 8.784, 20.52], [0.043, 0.803, 20.321], [6.978, 10.044, 16.838], [0.161, 3.029, 16.973], [7.042, 6.062, 20.325], [2.332, 0.75, 13.353], [7.98, 0.374, 14.368], [8.794, 3.211, 22.333], [5.291, 6.021, 22.277], [0.216, 10.536, 16.704], [7.044, 2.066, 21.902], [-0.174, 6.031, 18.052], [7.042, 8.784, 20.518], [1.792, 0.767, 22.271], [3.542, 2.062, 21.904], [8.84, 3.579, 16.419], [1.988, 10.042, 18.628], [0.415, 7.829, 17.444], [4.595, 9.214, 12.013], [8.823, 4.72, 18.651], [6.103, 0.679, 14.615], [6.235, 2.638, 14.75], [6.06, 7.95, 15.456], [5.219, 3.686, 17.219], [2.65, 7.743, 13.78], [10.055, 7.185, 14.526], [8.969, 9.037, 17.088], [7.104, 5.201, 11.871], [1.881, 3.713, 17.302], [6.988, 4.5, 16.618], [3.06, 0.6, 9.516], [2.473, 4.698, 13.132]]}, "notes_on_the_results": {"known_limit": "Where our DFT code holds a lanthanide's 4f shell in the core, it uses pslibrary's PAW files with an added f projector. That projector was set by agreement with VASP, so a repeat in VASP isn't wholly independent. "}, "run_times": ["melt and quench of 2 cells with the learned potential PET-MAD, 64 runs (158 atoms): 2,567 to 4,824 s each on 4 vCPUs (AMD EPYC, Intel Xeon).", "r²SCAN relaxation in our DFT code, 128 runs (158 atoms): 110 to 700 s each on 16 vCPUs (AMD EPYC, Intel Xeon).", "HSE06 single point in our DFT code, 4 runs (158 atoms): 462 to 659 s each on 16 vCPUs (AMD EPYC)."]}